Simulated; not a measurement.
{"formula": "Sc3Rh2Al", "space_group": "P4/mmm", "property": "optical response and colour of a metal", "method": {"name": "r²SCAN", "program": "dft", "known_error": "In our tests on 21 metals, its reflectance near 633 nm missed the measured one by 4 percentage points in the median, but by 19 to 28 in copper, TiN and AuAl₂, and in an earlier test by 38 in VN."}, "notes": ["The spectrum is that of independent particles, without local fields or spin–orbit coupling. The free electrons' damping isn't calculated, but taken as 0.1 eV. The transitions between bands are smeared by 0.1 eV, and their lifetimes, which would smooth peaks and dips, are left out.", "A reflectance is a flat surface's at normal incidence, and the colour is that of its mirror reflection in daylight. They and ε are means over polarisations. The film is free-standing and has that mean ε, and the sunlight is AM1.5G. The sphere is far smaller than the wavelength, and a value for a range is a mean over photon energy.", "The lowest plasmon is taken as the first energy at which ε₁ rises through zero with an ε₂ under 2, or under 5 if that zero is sharp. The strongest peak of energy loss can lie far higher. Over 8 eV ε₁ often grazes zero, so the plasmon can be many eV wide, and another zero could have counted. Its energy hasn't been tested against measurement."], "structure": {"cell": {"a": 3.261, "c": 9.862}, "sites": [["Sc", "1a", 0, 0, 0], ["Sc", "2g", 0, 0, 0.3188], ["Rh", "2h", 0.5, 0.5, 0.1637], ["Al", "1d", 0.5, 0.5, 0.5]], "relaxed_in": "r²SCAN", "starting_structure": "a calculated one from the Alexandria database"}, "values": {"unscreened_plasma_energy_of_free_electrons_eV": 4.25, "least_unscreened_plasma_energy_over_polarisations_eV": 3.47, "polarisation_of_plasmon_and_onset": "across c", "lowest_plasmon_eV": 12.96, "interband_onset_eV": null, "reflectance_percent": {"450 nm": 43, "550 nm": 48, "633 nm": 53, "650 nm": 54}, "permittivity_at_633_nm": {"ε1": -1.8, "ε2": 16}, "interband_ε2": {"0.5 eV": 37, "0.75 eV": 29, "1 eV": 28, "1.25 eV": 29, "1.5 eV": 23, "2 eV": 16, "3 eV": 11, "5 eV": 11}, "plasmonic_quality_−ε1/ε2_at_633_nm": 0.11, "colour_CIELAB": {"L*": 75, "a*": 1, "b*": 6, "C*": 7}, "sunlight_absorbed_by_an_opaque_piece_percent": 45, "daylight_through_a_10_nm_film_percent": 31, "width_of_hyperbolic_range_eV": 0.0, "absorption_of_a_small_sphere_in_water_um2_per_um3": {"400 to 700 nm": 18, "700 to 1350 nm": 6.0}, "mean_interband_ε2_from_800_to_2500_nm": 28}, "ground_state": {"method": "r²SCAN", "program": "dft", "energy_above_hull_meV_per_atom": 20, "magnetic_order": "none"}, "notes_on_the_results": {"notes": ["The free electrons' plasma energy is 4.25 eV (4.6 across c and 3.5 along c). The plasmon is given for light polarised across c, where the crystal conducts best. That polarisation's ε₁ first rises through zero at 1.25 eV, but with an ε₂ of 20 that is too damped to count as a plasmon. The lowest zero that is sharp, or has little loss, is the plasmon at 12.96 eV.", "Up to 8 eV, the mean ε₂ of the transitions between bands has a local peak of 18 at 4.3 eV. For light polarised across c, the ε₂ of the transitions between bands is already over 1 at 0.3 eV, the lowest energy that is looked at, so no onset is given. A clear window, in which it stays under 1 just above the plasmon, is looked for only where the plasmon lies under 5 eV.", "At 633 nm, depending on the polarisation, it reflects 51% across c and 56% along c, a contrast of 5 points.", "Between 0.5 and 5 eV, a small sphere of it in water absorbs with its most prominent peak at 3.28 eV, where its cross-section for each volume is 25 μm² per μm³ and ε is 2.1 + 7.8i for the polarisation that absorbs most. By 5 eV that cross-section has risen further, to 48. The sphere's plasmon needs ε₁ near −3.5 and a small ε₂.", "From 0.56 eV to 1.21 eV, ε₁ is negative for one polarisation and positive for another, and that is the widest of several such stretches. But to count as hyperbolic it has to be larger in size than ε₂ in both, and no such range is 0.05 eV wide. Within that stretch it comes nearest at 0.74 eV, where ε is −28 + 28i across c and 14 + 44i along c."]}, "run_times": {"this_property": ["r²SCAN single point with independent-particle optics (6 atoms, 588 k-points, 147-point k-mesh for the optics, 94 bands, k·p interpolation between the k-points): 38 s on 4 vCPUs (AMD EPYC)."]}}